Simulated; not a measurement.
{"formula": "Tb3GaO6", "space_group": "Cmc2_1", "property": "electric field gradients and quadrupole couplings", "method": {"name": "r²SCAN", "program": "our DFT code", "known_error": "In our tests on 74 crystals, 83 quadrupole couplings of various elements lay typically 10% from the measured ones, and within 25% four times in five, though small ones can be far off."}, "notes": ["The gradients are for atoms at rest. Vzz is the tensor's principal value of largest size. A coupling is the size of eQVzz/h, for the isotope's tabulated quadrupole moment Q (Stone, IAEA, INDC(NDS)-0833, 2021). A site's number counts its element's sites in the structure's order.", "Any hyperfine field from the 4f moments of Tb is left out.", "The remaining notes are on the crystal's structure and ground state.", "Tb is calculated as trivalent, with its 4f electrons held in the core, so their moment and levels are left out. Its PAW file is pslibrary's, regenerated with an added f projector that was set by agreement with VASP.", "Tb's filled 4f level can really lie above the anions' bands, and narrow the gap greatly.", "The gap in r²SCAN is usually too narrow, unless a real 4f level lies inside it."], "values": {"sites": {"Tb1": {"Vzz_1e21_V_per_m2": null}, "Tb2": {"Vzz_1e21_V_per_m2": null}, "Ga": {"Vzz_1e21_V_per_m2": -4.57, "asymmetry": 0.28, "Vzz_axis": "towards a neighbouring O", "isotope": "69Ga", "quadrupole_coupling_size_MHz": 18.9, "highest_NQR_line_MHz": 9.56}, "O1": {"Vzz_1e21_V_per_m2": 7.91, "asymmetry": 0.08, "isotope": "17O", "quadrupole_coupling_size_MHz": 4.9, "highest_NQR_line_MHz": 1.47}, "O2": {"Vzz_1e21_V_per_m2": 4.26, "asymmetry": 0.16, "isotope": "17O", "quadrupole_coupling_size_MHz": 2.64, "highest_NQR_line_MHz": 0.788}, "O3": {"Vzz_1e21_V_per_m2": 5.33, "asymmetry": 0.19, "isotope": "17O", "quadrupole_coupling_size_MHz": 3.3, "highest_NQR_line_MHz": 0.983}, "O4": {"Vzz_1e21_V_per_m2": -1.35, "asymmetry": 0.43, "isotope": "17O", "quadrupole_coupling_size_MHz": 0.833, "highest_NQR_line_MHz": 0.241}}}, "structure": {"cell": {"a": 8.885, "b": 11.135, "c": 5.429}, "sites": [["Tb", "4a", 0, 0.1026, 0], ["Tb", "8b", 0.1929, 0.3946, 0.0473], ["Ga", "4a", 0, 0.3071, 0.5786], ["O", "4a", 0, 0.2841, 0.2439], ["O", "4a", 0, 0.4606, 0.7187], ["O", "8b", 0.1573, 0.237, 0.7549], ["O", "8b", 0.1601, 0.0158, 0.2747]], "relaxed_in": "r²SCAN", "starting_structure": "a measured one from the Crystallography Open Database"}, "ground_state": {"method": "r²SCAN", "program": "our DFT code", "energy_above_hull_meV_per_atom": 0, "magnetic_order_without_4f_moments": "none"}, "notes_on_the_results": {"notes": ["In 10²¹ V/m², Vzz comes out as −4.13 (asymmetry 0.28) at Tb1 and −16.1 (asymmetry 0.69) at Tb2. That isn't given as a value, since the 4f electrons are frozen as a round shell, which leaves out their own gradient.", "By Löwdin's projections, Ga's p orbital along the axis of Vzz holds 0.48 electrons, and the two across it 0.44 each on average. These counts move charge from anions to cations, so they compare only between sites with like neighbours, and to about 0.03 electron. In our tests an imbalance of under 0.2 electron followed the gradient poorly."]}, "run_times": {"this_property": ["Our DFT code, r²SCAN single point with electric field gradients (20 atoms, 180 k-points): 34 s on 4 vCPUs (AMD EPYC).", "Our DFT code, r²SCAN single point (20 atoms, 180 k-points): 50 s on 4 vCPUs (AMD EPYC).", "Together these used 5.6 vCPU-minutes."]}}